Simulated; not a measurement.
{"formula": "C15H13AgN8O3", "space_group": "P-1", "property": "orbital make-up of the electronic states", "method": {"name": "r²SCAN+rVV10, with Löwdin's projections of the states", "program": "our DFT code", "known_error": "In our tests on 61 crystals, our DFT code and VASP agreed within 0.05 eV on a centre and 1 point on a share nine times in ten, but another choice of orbitals often changes a share by 10 to 60% of itself, and typically moves a centre by 0.1 eV, or by 0.3 for an early metal's d and 0.7 for a metal's p."}, "notes": ["Our DFT code projects the states on free atoms' orbitals, made orthogonal by Löwdin's method, and our own script averages over energy, so counts and shares are approximate.", "A shell's centre is the mean energy of the middle 80% of its filled states, over all its element's atoms, and its marks are the means around their 10% and 90% points. Its count includes its share of the bonds, so a formally empty shell has one too.", "Energies are from the valence-band top, and states are counted down to −12 eV. A shell may have gaps between its marks, so its centre is a mean and needn't be a level. Weight in a distant band can pull a mark far out, and the centre too.", "The shares of the highest filled and the lowest empty state are means over any states that are degenerate with them. Those within 0.3 eV can differ, since a flatter band nearby can outweigh that state.", "The rest of the states lies in shells that aren't named, such as most elements' outer s, or in no orbital, as between the atoms. Most metals' empty p shells aren't projected on, so their neighbours' counts and shares take in part of that weight.", "The remaining notes are on the crystal's structure and ground state.", "r²SCAN+rVV10 puts Cu's and Ag's filled d levels too high, so such a compound's gap is typically 0.6 to 1.1 eV too narrow, and can close."], "caution": "Some of these results are doubtful; see the notes after them.", "values": {"filled_shells": {"Ag 4d": {"electrons_per_atom": 9.9, "centre_eV": -1.24, "lower_mark_eV": -3.5, "upper_mark_eV": -0.3}, "C 2p": {"electrons_per_atom": 2.8, "centre_eV": -5.29, "lower_mark_eV": -9.9, "upper_mark_eV": -1.4}, "O 2p": {"electrons_per_atom": 4.5, "centre_eV": -3.25, "lower_mark_eV": -8.3, "upper_mark_eV": -0.5}, "N 2p": {"electrons_per_atom": 3.0, "centre_eV": -5.29, "lower_mark_eV": -10.1, "upper_mark_eV": -1.7}, "H 1s": {"electrons_per_atom": 0.7, "centre_eV": -6.01, "lower_mark_eV": -9.7, "upper_mark_eV": -3.4}}, "shares_within_0.3_eV_of_the_valence_band_top_percent": {"O 2p": 53, "Ag 4d": 34, "N 2p": 6, "C 2p": 3, "the rest": 4}, "shares_within_0.3_eV_of_the_conduction_band_bottom_percent": {"N 2p": 55, "C 2p": 39, "H 1s": 1, "Ag 4d": 1, "the rest": 4}, "shares_of_the_highest_filled_state_percent": {"O 2p": 56, "Ag 4d": 33, "N 2p": 5, "C 2p": 2, "the rest": 4}, "shares_of_the_lowest_empty_state_percent": {"N 2p": 56, "C 2p": 39, "H 1s": 1, "the rest": 4}}, "structure": {"cell": {"a": 8.977, "b": 9.051, "c": 11.795, "alpha": 90.5, "beta": 107.34, "gamma": 114.48}, "sites": [["Ag", "2i", 0.1291, 0.4117, 0.1634], ["C", "2i", 0.1221, 0.6365, 0.6725], ["C", "2i", 0.1653, 0.7915, 0.1061], ["C", "2i", 0.1624, 0.2631, 0.6283], ["C", "2i", 0.1686, 0.8036, 0.6683], ["C", "2i", 0.1909, 0.5529, 0.6187], ["C", "2i", 0.2293, 0.1821, 0.9015], ["C", "2i", 0.284, 0.8803, 0.6083], ["C", "2i", 0.2975, 0.8779, 0.2193], ["C", "2i", 0.3052, 0.1875, 0.023], ["C", "2i", 0.3103, 0.6302, 0.5598], ["C", "2i", 0.3433, 0.2645, 0.8403], ["C", "2i", 0.3538, 0.7951, 0.5557], ["C", "2i", 0.401, 0.6493, 0.9801], ["C", "2i", 0.4766, 0.6526, 0.1028], ["C", "2i", 0.4864, 0.2698, 0.0811], ["O", "2i", 0.127, 0.1424, 0.2283], ["O", "2i", 0.2038, 0.0745, 0.4054], ["O", "2i", 0.2588, 0.3289, 0.3865], ["N", "2i", 0.0159, 0.5273, 0.7266], ["N", "2i", 0.0156, 0.3855, 0.7098], ["N", "2i", 0.0606, 0.7244, 0.0146], ["N", "2i", 0.1177, 0.3966, 0.6434], ["N", "2i", 0.1981, 0.1828, 0.3409], ["N", "2i", 0.3205, 0.2894, 0.7235], ["N", "2i", 0.4045, 0.582, 0.1878], ["N", "2i", 0.4741, 0.3842, 0.7094], ["H", "2i", 0.0552, 0.149, 0.6313], ["H", "2i", 0.0906, 0.1172, 0.857], ["H", "2i", 0.1182, 0.8686, 0.7124], ["H", "2i", 0.1869, 0.2611, 0.5433], ["H", "2i", 0.2232, 0.1289, 0.076], ["H", "2i", 0.2527, 0.9462, 0.2669], ["H", "2i", 0.2616, 0.5856, 0.9367], ["H", "2i", 0.3238, 0.7895, 0.2742], ["H", "2i", 0.322, 1.009, 0.6002], ["H", "2i", 0.3664, 0.5663, 0.521], ["H", "2i", 0.4156, 0.9619, 0.2033], ["H", "2i", 0.4473, 0.8614, 0.5121], ["H", "2i", 0.4629, 0.7301, 0.8231]], "relaxed_in": "r²SCAN+rVV10", "starting_structure": "a measured one from the Crystallography Open Database"}, "ground_state": {"method": "r²SCAN+rVV10", "program": "our DFT code", "energy_above_hull_meV_per_atom": 380, "magnetic_order": "none"}, "notes_on_the_results": {"notes": ["What a shell has below the lowest energy that is counted, as in the 2s bands of N, O and F, is left out, so its count can be short. That limit may run through a band here, so the marks and centres of N 2p may depend on it."]}, "run_times": {"this_property": ["Our DFT code, r²SCAN+rVV10 single point with density of states (80 atoms, 36 k-points, 280-point k-mesh for the density of states): 6.9 min on 16 vCPUs (AMD EPYC)."]}}